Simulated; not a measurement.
{"formula": "SrLa2Al2O7", "space_group": "I4/mmm", "property": "spin–orbit splittings at the band edges", "method": {"name": "r²SCAN with spin–orbit coupling", "program": "dft", "known_error": "In our tests on 11 semiconductors with no atom heavier than tellurium, r²SCAN's split-off energies were typically 5% under the measured ones (in Carrier and Wei, arXiv:cond-mat/0403409), while its gaps are usually too narrow, and its spin splittings have had only one test against measurement (Sakano et al., arXiv:1205.3005)."}, "notes": ["The bands, and so the gap, were made self-consistent with spin–orbit coupling, with no atom moved.", "The crystal has an inversion, which with time reversal keeps every level twofold, so no band's spins are split.", "Coordinates of k are in the reciprocal axes of the conventional cell.", "The remaining notes are on the crystal's structure and ground state.", "The gap in r²SCAN is typically 20 to 30% too narrow, by our tests."], "structure": {"cell": {"a": 3.751, "c": 20.582}, "sites": [["Sr", "2a", 0, 0, 0], ["La", "4e", 0, 0, 0.1801], ["Al", "4e", 0, 0, 0.4107], ["O", "2b", 0, 0, 0.5], ["O", "4e", 0, 0, 0.2992], ["O", "8g", 0, 0.5, 0.099]], "relaxed_in": "r²SCAN", "starting_structure": "a calculated one from the Materials Project"}, "values": {"r²SCAN_gap_without_the_coupling_eV": 3.31, "r²SCAN_gap_with_the_coupling_eV": 3.32, "valence_top_at": "near k = (0.5, 0.5, 0.33)", "conduction_bottom_at": "zone-boundary point k = (0, 0, 1)", "valence_spin_splitting_meV": 0, "valence_spin_splitting_coefficient_α_eV_Å": 0, "conduction_spin_splitting_meV": 0, "conduction_spin_splitting_coefficient_α_eV_Å": 0}, "ground_state": {"method": "r²SCAN", "program": "dft", "energy_above_hull_meV_per_atom": 8, "magnetic_order": "none"}, "notes_on_the_results": {"notes": ["Without the coupling, neither edge is a threefold level that lies clear of the other bands, so no split-off energy is given."]}, "run_times": {"this_property": ["r²SCAN+SOC single point with band energies (12 atoms, 72 k-points, with a search for the band edges over many further k-points): 9 s on 16 vCPUs (AMD EPYC)."]}}